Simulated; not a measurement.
{"formula": "CsAuI3", "space_group": "I4/mmm", "property": "relaxed structure and ground state", "method": {"name": "r²SCAN", "program": "dft", "spin_orbit_shift_from": {"band gap": "r²SCAN+SOC", "formation energy": "r²SCAN+SOC"}, "in_general": "The crystal is relaxed with density functional theory in a plane-wave PAW code, using r²SCAN, a meta-GGA functional, with spin. DFT starts from a learned potential's guess (PET-MAD or PET-OMat) where that lies near the starting structure, and from the starting structure too where the guess goes far. A few collinear magnetic orders are tried wherever a moment survives, and the relaxation keeps the starting symmetry unless such an order lowers it. All this is at 0 K, for perfectly ordered crystals, without zero-point energy, spin–orbit coupling, a Hubbard U or long-range dispersion forces."}, "values": {"volume_Å3_per_atom": 42.8, "density_g_per_cm3": 5.51, "formation_energy_eV_per_atom": -0.841, "cohesive_energy_eV_per_atom": 2.42, "band_gap_eV": 0.78, "least_direct_gap_eV": 0.8, "formation_energy_with_spin_orbit_eV_per_atom": -0.826, "band_gap_with_spin_orbit_eV": 0.71, "magnetic_order": "none"}, "structure": {"cell": {"a": 8.355, "c": 12.265}, "sites": [["Cs", "4d", 0, 0.5, 0.25], ["Au", "2a", 0, 0, 0], ["Au", "2b", 0, 0, 0.5], ["I", "4e", 0, 0, 0.213], ["I", "8h", 0.2727, 0.2727, 0]], "relaxed_in": "r²SCAN", "starting_structure": "a measured one from the Crystallography Open Database", "before_relaxation": {"space_group": "I4/mmm", "cell": {"a": 8.284, "c": 12.092}, "sites": [["Cs", "4d", 0, 0.5, 0.25], ["Au", "2a", 0, 0, 0], ["Au", "2b", 0, 0, 0.5], ["I", "4e", 0, 0, 0.2139], ["I", "8h", 0.2742, 0.2742, 0]]}}, "measured": ["Measured at 297 K: a = 8.284 Å and c = 12.092 Å (Matsushita et al., Acta Crystallographica C, 1997; COD 2006239). The relaxed volume is 3.2% larger. In the measured cell, the relaxed fractional coordinates put every atom within 0.02 Å of its measured place."], "notes_on_the_results": {"notes": ["Relaxed CsAuI₃: space group I4/mmm, 10 atoms in the primitive cell, 42.80 Å³ per atom, 5.51 g/cm³", "Neighbours: Cs has 12 I (4 at 4.20 and 8 at 4.27 Å) [CsI₁₂ cuboctahedron]. Au1 has 6 I (2 at 2.61 and 4 at 3.22 Å, the nearest two 180° apart). Au2 has 6 I (4 at 2.69 and 2 at 3.52 Å) [AuI₄ square]. I1 has 2 Au at 2.61 and 3.52 Å (180° apart) and 4 Cs at 4.20 Å. I2 has 2 Au at 2.69 and 3.22 Å (180° apart) and 4 Cs at 4.27 Å.", "Formation energy: −0.841 eV per atom, from bcc Cs (space group Im-3m), fcc Au (space group Fm-3m) and solid I₂ (space group Cmce).", "Magnetism: no moments survive from a start with parallel spins.", "Band gap (r²SCAN): 0.78 eV, indirect, from a point near k = (0.43, 0, 0.05) to a point near k = (0.5, 0, 0.06). At their nearest, the two edges' k-points lie 0.05 Å⁻¹ apart. The least direct gap is 0.80 eV, at a point near k = (0.48, 0, 0.1). Here k is in the reciprocal axes of the conventional cell.", "Band gap in r²SCAN, with spin–orbit coupling: 0.71 eV, against 0.78 eV without it. With it the least direct gap is 0.73 eV.", "In r²SCAN the coupling raises the formation energy by 0.015 eV per atom, to −0.826."]}, "run_times": {"this_calculation": ["r²SCAN single point, 2 runs (10 atoms, 3×3×3 k-mesh): 7 s and 10 s (spin-polarised) on 4 vCPUs.", "r²SCAN relaxation, 2 runs (10 atoms): 12 s (3×3×3 k-mesh, 6 steps) and 18 s (5×5×5 k-mesh, 2 steps) on 4 vCPUs.", "r²SCAN single point with band energies (10 atoms, 75 k-points, bands at 60 k-points): 12 s on 16 vCPUs (AMD EPYC).", "r²SCAN single point with band energies, 2 runs (10 atoms, 75 k-points): 23 s (bands at 11 k-points) and 34 s (bands at 23 k-points) on 4 vCPUs (Intel Xeon).", "r²SCAN+SOC single point with band energies (10 atoms, 3×3×3 k-mesh, bands at 10 k-points): 9 s on 16 vCPUs (AMD EPYC).", "Together these used 13 vCPU-minutes."]}}